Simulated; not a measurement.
{"formula": "Mn3GaN", "space_group": "Pm-3m", "property": "magnetic moments under pressure", "method": {"name": "r²SCAN, from cells of slightly less and more volume with the shape and atoms relaxed, at 0 K", "program": "dft", "known_error": "In our tests of r²SCAN on three strongly magnetic metals, the net moment's fall with pressure was within 12% of the measured one in two of them, but three times too small in YFe₂, and in 29 crystals whose d ln m/d ln V was 1 or more, another meta-GGA found no magnetic order in half, and typically differed by a factor of two in the rest."}, "notes": ["r²SCAN can give V, Cr or Mn moments that are too large, or that the real metal lacks, and may then make it far too soft. In one test, on ten metals in which a third or more of the atoms were of those elements and had at least 1 μB, three bulk moduli were 24 to 43% below the measured ones, and the rest within 18%.", "The remaining notes are on the crystal's structure and ground state.", "r²SCAN can give a metal moments that are too large, or that the real one lacks, and can choose the wrong order.", "r²SCAN's large moments on Mn made several metals' volumes over 5% too large in our tests."], "caution": "The crystal's structure or ground state is in some doubt; see the notes after the results.", "values": {"log_moment_slope_with_log_volume": 0.78, "hydrostatic_bulk_modulus_GPa": 105}, "structure": {"cell": {"a": 3.993}, "sites": [["Mn", "3c", 0, 0.5, 0.5], ["Ga", "1a", 0, 0, 0], ["N", "1b", 0.5, 0.5, 0.5]], "relaxed_in": "r²SCAN", "starting_structure": "a measured one from the Crystallography Open Database"}, "ground_state": {"method": "r²SCAN", "program": "dft", "energy_above_hull_meV_per_atom": 0, "magnetic_order": "ferrimagnetic"}, "notes_on_the_results": {"notes": ["With 2% less and more volume (steps of 0.02 in ln V), and the shape and atoms relaxed, in the same magnetic order, the pressure changes by +2.19 and −2.01 GPa, which is a bulk modulus of 105 GPa.", "The integral of the spin density's size, which is 2.29 μB per atom, changes by −1.58% when squeezed and by +1.53% when stretched, so d ln m/d ln V is 0.78. The net moment changes by −0.049 and +0.049 μB per formula unit.", "The remaining notes are on the crystal's structure and ground state.", "Its volume ends 8% larger than in the measured structure from which it began, which is beyond the usual error.", "A non-collinear magnetic order, of which none was calculated, is likely to be lower."]}, "run_times": {"this_property": ["r²SCAN relaxation in a fixed cell, 5 runs (5 atoms, 1,372 k-points, spin-polarised, 1 step): 13 to 32 s each on 16 vCPUs (AMD EPYC), summing to 98 s."]}}